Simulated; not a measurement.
{"formula": "TaVB4", "space_group": "P6/mmm", "property": "magnetic ground state among collinear orders", "method": {"name": "r²SCAN", "program": "dft", "known_error": "On metals of V to Ni other than oxides and halides in our tests, it told rightly whether a magnet has a net moment or is an antiferromagnet in 82 of 96, made strong magnets' net moments 14% too large on average, and gave moments to 13 of 22 that have no magnetic order. Its competing phases and elements may have used any of our builds. Put on one zero, their energies agreed within 0.13 meV per atom in nine of ten, but about one magnetic run in fifty ended in another state."}, "notes": ["The moments are spins alone, and a site's is that within a sphere whose radius is about 0.4 of its atom's shortest bond.", "The values with spin–orbit coupling rest on a further run, with no atom moved and the spins started along c. All the others leave it out.", "Plain r²SCAN's moments in the antiferromagnetic metals that we tested were about right where the measured ones are large, but 1 to 2 μB too high where those are about 2 μB or less. Plain r²SCAN also gives moments, small or large, to many metals that have no magnetic order."], "caution": "Some of these results are doubtful; see the notes after them.", "values": {"magnetic_order": "antiferromagnetic", "kind_of_order_is_decided_in_this_method": true, "net_moment_μB_per_formula_unit": 0.0, "site_moments_μB": {"V": [0.63, -0.63]}, "with_spin_orbit": {"sizes_of_spin_moments_μB": {"V": 0.6}}, "without_it_on_the_same_k_points": {"sizes_of_spin_moments_μB": {"V": 0.59}}, "list_of_orders": [{"order": "the ground state's order (spins opposed in 2/3 of the V–V pairs at 3.05 Å)", "energy_meV_per_magnetic_atom": -4.2}, {"order": "no moments", "energy_meV_per_magnetic_atom": 0}]}, "structure": {"cell": {"a": 3.044, "c": 6.346}, "sites": [["Ta", "1a", 0, 0, 0], ["V", "1b", 0, 0, 0.5], ["B", "4h", "1/3", "2/3", 0.2622]], "relaxed_in": "r²SCAN", "starting_structure": "a calculated one from the Materials Project"}, "ground_state": {"method": "r²SCAN", "program": "dft", "energy_above_hull_meV_per_atom": 35}, "notes_on_the_results": {"notes": ["By their coarse meshes of k-points, the list's energies can be several meV off.", "Spins are opposed in 2/3 of the V–V pairs at 3.04 Å. The spins form alternating (100) layers, 2.6 Å apart. Only some starts reach its moments, and DFT often gives such a metal moments that the real one lacks, so this one's may not be real.", "This is the lowest state found from eight collinear starts. The list's distances and energies, per V, are from rougher runs with fewer k-points, on the structure relaxed from parallel spins. With the two compared states relaxed and with the full k-points, this state lies 7.8 meV per V below the state without moments."]}}